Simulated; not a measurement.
{"formula": "RhF4", "space_group": "Fdd2", "property": "lattice thermal conductivity", "of": {"temperature_K": 300}, "method": {"name": "the phonons' Boltzmann equation with three-phonon, four-phonon and isotope scattering but none by spins, and wave-like tunnelling between branches, on forces from r²SCAN", "program": "The DFT code, phono3py 4.13 and FourPhonon 1.3, with our own scripts for the force constants", "known_error": "In our test of r²SCAN near 300 K on 44 crystals that are bonded in three dimensions, it lay typically 13% above single crystals' measured values and 50% above polycrystals', and one in ten was off by a factor of 2. None of those was a metal or a magnet, or held hydrogen."}, "notes": ["The conductivity is a mean over directions, for the perfect lattice as it is at 0 K, whether or not that survives to this temperature.", "The force constants were fitted to the forces in 142 randomly displaced supercells, without the long-range forces of Born charges, for which the crystal's gap in r²SCAN is too narrow.", "The forces are those of the ferromagnetic state that was calculated, at 0 K. Heat that the spins carry is left out, and so is their scattering of phonons. That scattering would lower the lattice's part, above all where the spins are disordered. In our test at 300 K, MnF₂, MnO and MnTe, and NiO and Fe₂O₃ with a U, came out at 0.7 to 1.4 times their measured conductivities, but Cr₂O₃ at 3.4 times.", "The strongest bonds set the cubic forces' share, which says little of a loosely held atom.", "The carriers' medians are weighted by the heat that each mode carries, and that of the free path needn't be the product of the other two. These medians follow whichever modes still carry the heat, so more scattering can raise them.", "The carriers' speed along a direction is only its part that way, and the figures that name no direction are of the mean.", "Branches are counted from the lowest at each wavevector.", "The phonons' mesh has 900 wavevectors, and a listed mode's share of the heat is that of all its equivalent wavevectors together. The modes nearest Γ also stand for the longer waves that the mesh misses, so their shares, and those of the lowest frequencies, depend on the mesh.", "Tunnelling between branches is in the conductivity, and is left out of the shares of the heat and of the medians.", "An element's sites are numbered in the order in which the structure lists them.", "The heat capacity and the diffusivity too are the vibrations' alone.", "Wavevectors q are in the reciprocal axes of the conventional cell.", "The remaining notes are on the crystal's structure and ground state.", "r²SCAN can choose the wrong magnetic order, or give one to a crystal that really has none."], "caution": "The crystal's structure or ground state is in some doubt; see the notes after the results.", "structure": {"cell": {"a": 9.084, "b": 9.532, "c": 5.805}, "sites": [["Rh", "8a", 0, 0, 0], ["F", "16b", 0.1205, 0.0836, 0.2537], ["F", "16b", 0.1204, 0.0841, 0.789]], "relaxed_in": "r²SCAN", "starting_structure": "a calculated one from the Open Quantum Materials Database"}, "values": {"conductivity_W_per_m_K": 4.9, "conductivity_by_axis_W_per_m_K": {"a": 4.9, "b": 6.8, "c": 3.1}, "isotopically_pure_conductivity_W_per_m_K": 4.9, "conductivity_in_100_nm_grains_W_per_m_K": 3.3, "conductivity_by_axis_within_one_100_nm_grain_W_per_m_K": {"a": 3.5, "b": 4.5, "c": 2.0}, "frequency_below_which_heat_is_carried_in_100_nm_grains_cm-1": {"50%": 57, "90%": 137}, "percent_of_heat_by_the_lowest_three_branches_in_100_nm_grains": 87, "lattice_thermal_diffusivity_mm2_per_s": 1.9, "isochoric_heat_capacity_MJ_per_m3_K": 2.64, "heat_carriers": {"median_free_path_nm": 36, "median_speed_km_per_s": 2.3, "median_lifetime_ps": 13, "percent_of_heat_capacity_that_carries_half_the_heat": 1.1}, "heat_carriers_along_the_best_direction": {"median_speed_km_per_s": 2.2, "median_lifetime_ps": 13, "percent_of_heat_capacity_that_carries_half_the_heat": 0.56}, "heat_carriers_along_the_worst_direction": {"median_speed_km_per_s": 1.5, "median_lifetime_ps": 18, "percent_of_heat_capacity_that_carries_half_the_heat": 0.42}, "frequency_below_which_heat_is_carried_cm-1": {"50%": 48, "90%": 101}, "percent_of_heat_by_frequency_cm-1": {"0 to 20": 10, "20 to 40": 32, "40 to 60": 24, "60 to 80": 17, "80 to 100": 6, "100 to 120": 2, "120 to 140": 2, "140 to 160": 1, "160 to 180": 1, "over 180": 4}, "percent_of_heat_by_branch": {"1": 25, "2": 34, "3": 32, "4": 1, "5": 1, "6": 1, "7 to 30": 6}, "modes_that_carry_the_most_heat": [{"branch": 3, "at": "q = (0, 1/5, 0)", "equivalent_wavevectors": 2, "frequency_cm-1": 32, "speed_km_per_s": 4.5, "lifetime_ps": 67, "percent_of_heat": 4.0}, {"branch": 3, "at": "q = (0, 0, 1/9)", "equivalent_wavevectors": 2, "frequency_cm-1": 18, "speed_km_per_s": 2.7, "lifetime_ps": 160, "percent_of_heat": 2.9}, {"branch": 3, "at": "q = (1/5, 1/5, 1/9)", "equivalent_wavevectors": 8, "frequency_cm-1": 52, "speed_km_per_s": 4.2, "lifetime_ps": 16, "percent_of_heat": 2.6}, {"branch": 3, "at": "q = (0, 1/5, 1/9)", "equivalent_wavevectors": 4, "frequency_cm-1": 38, "speed_km_per_s": 4.0, "lifetime_ps": 27, "percent_of_heat": 2.1}, {"branch": 2, "at": "q = (0, 1/5, 0)", "equivalent_wavevectors": 2, "frequency_cm-1": 21, "speed_km_per_s": 2.9, "lifetime_ps": 83, "percent_of_heat": 2.0}, {"branch": 2, "at": "q = (0, 1/5, 1/9)", "equivalent_wavevectors": 4, "frequency_cm-1": 24, "speed_km_per_s": 2.7, "lifetime_ps": 53, "percent_of_heat": 1.9}, {"branch": 2, "at": "q = (1/5, 0, 0)", "equivalent_wavevectors": 2, "frequency_cm-1": 21, "speed_km_per_s": 2.8, "lifetime_ps": 77, "percent_of_heat": 1.9}, {"branch": 3, "at": "q = (1/5, 1/5, 0)", "equivalent_wavevectors": 4, "frequency_cm-1": 49, "speed_km_per_s": 4.4, "lifetime_ps": 18, "percent_of_heat": 1.8}], "heat_capacity_weighted_anharmonic_linewidth_percent_of_frequency": 2.2, "cubic_forces_at_classical_thermal_displacements_percent_of_harmonic": 18, "four_phonon_percent_of_heat_carrying_phonons_scattering": 13, "tunnelling_percent_of_conductivity": 4}, "ground_state": {"method": "r²SCAN", "program": "dft", "energy_above_hull_meV_per_atom": 0, "magnetic_order": "ferromagnetic"}, "notes_on_the_results": {"notes": ["The conductivity would be 16% higher without four-phonon scattering, and 1% lower in the relaxation-time approximation.", "Our own correction for the longest sound waves, which phono3py's mesh samples poorly, gives 13% of the conductivity.", "The grains' walls are taken to scatter every phonon. The conductivity in grains includes 0.20 W/(m K) of tunnelling, which was calculated again with the walls' scattering added to the modes' widths. The values by axis within one grain include tunnelling.", "Tunnelling isn't calculated again for the mean values without four-phonon scattering and with one isotope of each element, but is held at 0.20 W/(m K).", "By the fitted force constants, the lowest optical mode at Γ is 106 cm⁻¹, with 100% of its kinetic energy on F (57% on F1 and 43% on F2); and the lowest mode of the waves that double the cell, at q = (1/2, 1/2, 1/2), is 47 cm⁻¹, with 53% of its kinetic energy on Rh and 47% on F (25% on F2 and 22% on F1). A mode can be low because its atoms are heavy, so these shares needn't show which atom is held most loosely.", "A separate calculation of its harmonic spectrum, by frozen waves, found no imaginary mode at its own wavevectors.", "The remaining notes are on the crystal's structure and ground state.", "Without a U, the gap in r²SCAN of a compound with moments on an open d shell can be several times too narrow.", "The ground state leaves out spin–orbit coupling, which is strong on Rh, and can change or remove the moments, and with them the order and any gap."]}, "run_times": {"this_property": ["Drawing of randomly displaced supercells: 2 s on 4 vCPUs (AMD EPYC).", "r²SCAN single point, 146 runs (spin-polarised): from 20 s (40 atoms, 3×3×3 k-mesh) to 3.1 min (50 atoms, 96 k-points) on 16 vCPUs (AMD EPYC), summing to 2.3 h.", "phono3py and FourPhonon, phonon Boltzmann transport with three-phonon scattering and randomly sampled four-phonon processes, after a fit of force constants to given forces (10 atoms, 900 three-phonon q-points): 3.7 min on 16 vCPUs (AMD EPYC).", "Together these used 39 vCPU-hours."]}}